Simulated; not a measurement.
{"formula": "Ti3TaFe2", "space_group": "P4/mmm", "property": "magnetic moments under pressure", "method": {"name": "r²SCAN, from cells of slightly less and more volume with the shape and atoms relaxed, at 0 K", "program": "dft", "known_error": "In our tests of r²SCAN on three strongly magnetic metals, the net moment's fall with pressure was within 12% of the measured one in two of them, but three times too small in YFe₂, and in 29 crystals whose d ln m/d ln V was 1 or more, another meta-GGA found no magnetic order in half, and typically differed by a factor of two in the rest."}, "notes": ["The values leave out spin–orbit coupling.", "The remaining notes are on the crystal's structure and ground state.", "r²SCAN puts the magnetic metals Cr, Fe and Co too low in energy beside many of their compounds, so one that has been made can seem unstable, most of all where that element is among its competing phases.", "r²SCAN can give a metal moments that are too large, or that the real one lacks, and can choose the wrong order."], "caution": "The crystal's structure or ground state is in some doubt; see the notes after the results.", "structure": {"cell": {"a": 2.983, "c": 9.797}, "sites": [["Ti", "1a", 0, 0, 0], ["Ti", "2g", 0, 0, 0.2973], ["Ta", "1d", 0.5, 0.5, 0.5], ["Fe", "2h", 0.5, 0.5, 0.152]], "relaxed_in": "r²SCAN", "starting_structure": "a calculated one from the Alexandria database"}, "values": {"log_moment_slope_with_log_volume": 11.2, "hydrostatic_bulk_modulus_GPa": 122}, "ground_state": {"method": "r²SCAN", "program": "dft", "energy_above_hull_meV_per_atom": 40, "magnetic_order": "ferrimagnetic", "kind_of_order_is_decided_in_this_method": false}, "notes_on_the_results": {"notes": ["With 2% less and more volume (steps of 0.02 in ln V), and the shape and atoms relaxed, in the same magnetic order, the pressure changes by +2.43 and −2.44 GPa, which is a bulk modulus of 122 GPa. Each 1% of volume changes a by 0.38% and c by 0.24%.", "The integral of the spin density's size, which is 0.71 μB per atom, changes by −26.13% when squeezed and by +18.63% when stretched, so d ln m/d ln V is 11.19. The net moment changes by −0.054 and +0.022 μB per formula unit.", "The remaining notes are on the crystal's structure and ground state.", "The magnetic order is undecided, since the lowest states are too close to rank with confidence."]}, "run_times": {"this_property": ["r²SCAN relaxation in a fixed cell, 6 runs (6 atoms, 972 k-points, spin-polarised): from 11 s to 16 s (both of those: 3 steps) on 16 vCPUs (AMD EPYC), summing to 84 s."]}}